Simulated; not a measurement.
{"formula": "BaWO4", "space_group": "I4_1/a", "property": "relaxed structure and ground state", "method": {"name": "revPBE", "program": "dft", "in_general": "The crystal is relaxed with density functional theory in a plane-wave PAW code, using revPBE, a GGA functional, with spin. DFT starts from a learned potential's guess (PET-MAD or PET-OMat) where that lies near the starting structure, and from the starting structure too where the guess goes far. A few collinear magnetic orders are tried wherever a moment survives, and the relaxation keeps the starting symmetry unless such an order lowers it. All this is at 0 K, for perfectly ordered crystals, without zero-point energy, spin–orbit coupling, a Hubbard U or long-range dispersion forces."}, "values": {"volume_Å3_per_atom": 18.05, "density_g_per_cm3": 5.9, "formation_energy_eV_per_atom": -2.571, "band_gap_eV": 4.76, "least_direct_gap_eV": 4.76, "magnetic_order": "none"}, "structure": {"origin_choice": 2, "cell": {"a": 5.751, "c": 13.098}, "sites": [["Ba", "4a", 0, 0.25, 0.125], ["W", "4b", 0, 0.25, 0.625], ["O", "16f", 0.1168, 0.0175, 0.7015]], "relaxed_in": "revPBE", "starting_structure": "a calculated one from the Materials Project", "before_relaxation": {"space_group": "I4_1/a", "origin_choice": 2, "cell": {"a": 5.667, "c": 12.739}, "sites": [["Ba", "4a", 0, 0.25, 0.125], ["W", "4b", 0, 0.25, 0.625], ["O", "16f", 0.1255, 0.0193, 0.7036]]}}, "notes_on_the_results": {"notes": ["Relaxed BaWO₄: space group I4_1/a, 12 atoms in the primitive cell, 18.05 Å³ per atom, 5.90 g/cm³", "Neighbours: Ba has 8 O (4 at 2.83 and 4 at 2.87 Å) [BaO₈ triangular dodecahedron]. W has 4 O at 1.80 Å [WO₄ tetrahedron]. O has 1 W at 1.80 Å and 2 Ba at 2.83 and 2.87 Å.", "Formation energy: −2.571 eV per atom, from bcc Ba (space group Im-3m), bcc W (space group Im-3m) and O₂ molecules.", "Magnetism: no moments survive from a start with parallel spins.", "Band gap (revPBE): 4.76 eV, direct, at Γ."]}, "run_times": {"this_calculation": ["revPBE single point, 2 runs (12 atoms): 5 s (200 k-points) and 9 s (4×4×4 k-mesh, spin-polarised) on 4 vCPUs (AMD EPYC).", "revPBE relaxation (12 atoms, 4×4×4 k-mesh, 9 steps): 59 s on 4 vCPUs (Intel Xeon).", "revPBE single point with band energies, 2 runs (12 atoms, 4×4×4 k-mesh): 3 s (bands at 3 k-points) and 16 s (bands at 62 k-points) on 4 vCPUs.", "Together these used 6.1 vCPU-minutes."]}}